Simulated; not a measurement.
{"property": "binding of a point defect to a dislocation", "host": "GaP", "host_structure": "zinc-blende", "dislocation": "perfect 60° dislocation", "burgers_vector": "1/2⟨110⟩, 3.86 Å long", "line": "⟨110⟩", "glide_plane": "{111}", "core": "Ga core", "form": "glide set, with a 5/7 ring and a single period (rings as seen along the line)", "defect": "Be in place of Ga", "series": ["Substitutes for Ga, and its vacancy, at the perfect 60° dislocation (Ga core) in GaP, by defect", "Be in place of Ga at the dislocations of GaP, by dislocation"], "definition": "The defect's energy in the perfect crystal less that at its best place found at the core, each over the same cell without it, so that a positive value means attraction. The defect is defined by the atoms added and removed, and may take any shape. The main value has the Fermi level at the middle of each method's own gap, and on each side the charge that HSE06 makes stable there, among those found. The cores' own bands keep their filling.", "cell": "A periodic cell of 576 atoms, 15.4 Å long along the line, has two straight dislocations of opposite sign. Each lies 19 Å from the nearest other, and the cell was strained to cancel its mean stress, except along the line. They were begun undissociated, and the cell is too small for widely split partials. The two cores are chemically unlike, and can carry opposite charges, which shifts each one's electrostatic potential. One dislocation takes the defect.", "method": "Plane-wave PAW DFT in our DFT code, at 0 K, with no vibrations or spin–orbit coupling. Every run has a cutoff of 330 eV (the middle of its fade, and below the program's default for many elements) and Gaussian smearing of 0.01 eV. r²SCAN relaxed the structures, at its own lattice. The values in HSE06 and a dielectric-dependent r²SCAN hybrid (10.7% exact exchange, which is 1/ε∞ in r²SCAN) are single points on those. Each supercell's energy follows our DFT code's search for lower electronic states, magnetic ones included. The reference is a perfect supercell of 576 atoms with the same length along the line. Forces are under 0.02 eV/Å, at the k-point (¼, ¼, ¼). Charged cells have Kumagai and Oba's correction, with r²SCAN's static permittivity (a mean of 11.4), and the two cells are aligned by the potential at the atoms farthest from the cores. A charge counts only where our own test finds its carriers bound to the defect, and not spread through the cell or along a core. A carrier that only a hybrid's own relaxation would trap is missed.", "search": "At the core the learned potential PET-MAD made 56 relaxations, from unlike sites and from random leaps. At each charge of the main search another learned potential relaxed 34 starts. DFT relaxed 12 structures: the lowest of those and some sites picked for their strain or bonding, and at other charges its own lowest and some with a bond opened. The perfect crystal was searched likewise, with 3 in DFT.", "known_errors": "This kind of calculation missed its small check against measurements. In Si, r²SCAN binds neutral O 44% and neutral B 90% more strongly than measured, and neutral Au 53% more weakly, though measurements average over sites. A weaker check of sites, mostly against images of nitride alloys, passed with 9 of 10: in eight cases in GaN, AlN and diamond (four from one experiment) r²SCAN puts the solute on the observed side of the core, as its size alone would, and in GaN it picks the dislocation that gathers more Al, but not the one that gathers more Mg. Binding energies in other hosts, and the charge levels, are unchecked. In 15 repeats, a cell with 1.8 times the atoms changed r²SCAN's binding by 0.025 eV (3%) on average, and by up to 0.08 eV (20%) for a charged dopant in GaAs. In 5, a longer line changed it by 0.016 eV (1%) on average. In 29 random cases, two searches from different seeds, one twice as wide and neither with exchanges of atoms, gave main values within 0.05 eV in 25. For a vacancy and an interstitial in SiC they differed by 0.6 and 0.7 eV (19 and 66%). In 6 cases the energy at some charge differed by over 0.1 eV, so the other charges and the levels are less sure. On 67 bindings in 14 semiconductors, r²SCAN in VASP differed by 0.024 eV (2%) on average, and at most by 0.18 eV (43%), for Cu in InP. That leaves out five in which VASP ended in another spin state, and those in which it gave no value. In 58 tests of r²SCAN, PBEsol and RPBE on small cells, these settings gave forces within 0.5% of those at 600 eV with the default cores.", "doubts": ["A charged defect's binding here includes the electrostatic potential of a charged line, which depends on the distance to the other core, and in a real crystal on its screening."], "charge": {"at_the_core": -1, "in_the_perfect_crystal": -1}, "binding_energy_eV": {"r²SCAN": 0.36, "HSE06": 0.39, "dielectric-dependent r²SCAN hybrid": 0.38}, "agreement": "All find attraction. They span 0.03 eV, or 8% of their mean size.", "by_charge": {"+1": {"r²SCAN at the core": "leaves holes in a band", "r²SCAN in the perfect crystal": "leaves holes in a band"}, "0": {"r²SCAN at the core": "leaves holes in a band", "r²SCAN in the perfect crystal": "leaves holes in a band"}, "−1": {"r²SCAN at the core": "4 P at 2.13–2.21 Å, 0.0 μB", "r²SCAN in the perfect crystal": "4 P at 2.21 Å, 0.0 μB", "binding_eV": {"r²SCAN": 0.36, "HSE06": 0.39}}}, "charge_levels": {"about": "Transitions between the charges that count, in eV above the perfect crystal's valence edge, so with no shallow, hydrogen-like ones. HSE06 has only the charges that r²SCAN makes stable, or nearly so, in or near its gap, at the core or in the crystal. The core's are given only within the window in which the clean core stays neutral, as judged by the clean array's bands and by opening or forming a bond to trap two carriers, with like trials of one. Here it's narrowed by a deeper trap, which separate runs found by relaxing a guest's charged form without the guest.", "r²SCAN": {"crystal's_gap": 1.85, "in_the_perfect_crystal": "none found", "window": [0.22, 1.11], "at_the_core": "none found", "binding_eV_with_the_Fermi_level_at_the_window's_ends": [0.36, 0.36]}, "HSE06": {"crystal's_gap": 2.23, "in_the_perfect_crystal": "none found", "window": [0.28, 1.47], "at_the_core": "none found", "binding_eV_with_the_Fermi_level_at_the_window's_ends": [0.39, 0.39]}}, "by_place": {"about": "r²SCAN's binding at each unlike place that it relaxed, with the charge −1 there and in the perfect crystal.", "columns": ["x from the core's middle (Å)", "y", "the clean site's volume (% over the crystal's)", "nearest atoms", "binding (eV)"], "rows": [[-1.6, 3.9, -6.7, "4 P at 2.13–2.21 Å", 0.36], [-3.3, 0.7, -1.4, "4 P at 2.13–2.35 Å", 0.25], [1.6, 4.0, -6.6, "4 P at 2.13–2.21 Å", 0.19], [-0.3, 1.1, 18.7, "2 P + 1 Ga at 2.07–2.25 Å", 0.08], [2.2, 0.9, 0.0, "3 P + 1 Ga at 2.13–2.28 Å", 0.08], [-9.1, -8.9, 0.2, "4 P at 2.20–2.22 Å", -0.03, "between the dislocations"]]}, "structures_in_r²SCAN": {"about": "Of the main states. Atoms are given in Å from the guest, with z along the line, and at the core y normal to {111}. The crystal's nearest neighbours are 2.36 Å apart. A Löwdin charge depends on its basis, and suits only a comparison of the two places.", "clean_core": {"period_ang": 3.86, "in_7.71_ang_of_line": {"rings_of_3_4_5_or_7_atoms": {"5": 2, "7": 6}, "atoms_without_their_four_usual_neighbours": {"Ga bonded to 1 Ga and 2 P": 2, "Ga bonded to 1 Ga and 3 P": 2}}, "shortest_and_longest_bonds_ang": {"Ga–P": [2.28, 2.56], "Ga–Ga": [2.41, 2.41]}, "least_and_greatest_bond_angle_deg": [93, 143]}, "at_the_core": {"ang_from_the_core's_middle": 4.2, "side": "the extra half-plane's (compressed)", "clean_site's_Voronoi_volume_percent_over_the_crystal's": -6.7, "clean_site's_neighbours": {"P": 4}, "electron's_potential_energy_at_the_clean_site_over_the_far_atoms'_eV": -0.06, "nearest_atoms": "4 P at 2.13–2.21 Å", "ang_off_its_site": 0.03, "host_atoms_that_moved_over_0.3_bonds": 0, "Lowdin_charge_e": 1.4, "moment_added_to_the_cell_muB": 0.0, "charge_correction_eV": 0.06, "atoms": ["Be 0.00 0.00 0.00", "P -1.93 -0.88 0.20", "P -0.04 2.15 0.02", "P 1.03 -0.72 1.76", "P 1.03 -0.65 -1.85", "Ga 1.39 -2.80 -1.13", "Ga -3.14 -0.17 -1.68", "Ga 3.20 0.05 1.71", "Ga -1.66 -3.21 0.48", "Ga 2.10 3.04 -0.12", "Ga -1.12 3.01 -1.85", "Ga -1.12 3.01 1.91", "Ga 0.02 -0.01 3.77", "Ga -3.15 -0.17 2.08", "Ga 0.02 -0.01 -3.83", "Ga 3.20 0.05 -2.11", "Ga 1.40 -2.81 2.67"]}, "in_the_perfect_crystal": {"nearest_atoms": "4 P at 2.21 Å", "ang_off_its_site": 0.0, "host_atoms_that_moved_over_0.3_bonds": 0, "Lowdin_charge_e": 1.38, "moment_added_to_the_cell_muB": 0.0, "charge_correction_eV": 0.06, "atoms": ["Be 0.00 0.00 0.00", "P 0.00 2.21 0.00", "P -2.09 -0.74 0.00", "P 1.04 -0.74 -1.81", "P 1.04 -0.74 1.81", "Ga -2.21 -3.08 0.00", "Ga -3.29 -0.01 -1.88", "Ga -1.08 3.11 -1.88", "Ga 1.11 -3.08 -1.91", "Ga -3.29 -0.01 1.88", "Ga -1.08 3.11 1.88", "Ga 1.11 -3.08 1.92", "Ga 2.17 3.11 0.00", "Ga 3.28 -0.01 -1.91", "Ga 3.28 -0.01 1.92", "Ga 0.02 -0.01 -3.80", "Ga 0.02 -0.01 3.80"]}}, "run_times": ["r²SCAN relaxation of the host alone in the dipole's cell, with a search for lower electronic states, in our DFT code (576 atoms): 45 s on one H100.", "a search of a defect's sites and shapes, with the learned potential PET-MAD, 2 runs (576 atoms): 139 to 268 s each on 16 vCPUs (AMD EPYC, AMD EPYC 9755).", "r²SCAN relaxation of the defect in the dipole's cell, with a search for lower electronic states, in our DFT code, 12 runs (576 atoms): 45 to 99 s each on one H100.", "relaxations with a learned potential, and not DFT, 6 runs (576 atoms): 4 to 5 s each on one shared H100.", "HSE06 single point of the defect in the dipole's cell, with a search for lower electronic states, in our DFT code (576 atoms): 91 s on one H100.", "HSE06 single point of the host alone in the dipole's cell, with a search for lower electronic states, in our DFT code (576 atoms): 85 s on one H100.", "r²SCAN relaxation of carriers that the clean core traps, in the dipole's cell, with a search for lower electronic states, in our DFT code, 6 runs (576 atoms): 64 to 160 s each on one H100.", "HSE06 single point of carriers that the clean core traps, in the dipole's cell, with a search for lower electronic states, in our DFT code, 2 runs (576 atoms): 90 to 91 s each on one H100.", "r²SCAN relaxation of the host after the guest has left, in the dipole's cell, with a search for lower electronic states, in our DFT code (576 atoms): 53 s on one H100.", "dielectric-dependent r²SCAN hybrid single point of the defect in the dipole's cell, with a search for lower electronic states, in our DFT code (576 atoms): 120 s on one H100.", "dielectric-dependent r²SCAN hybrid single point of the host alone in the dipole's cell, with a search for lower electronic states, in our DFT code (576 atoms): 116 s on one H100.", "r²SCAN relaxation of the host alone in the perfect supercell, with a search for lower electronic states, in our DFT code (576 atoms): 35 s on one H200.", "r²SCAN relaxation of the defect in the perfect supercell, with a search for lower electronic states, in our DFT code, 2 runs (576 atoms): 37 to 80 s each on one H200.", "r²SCAN relaxation of the defect in the perfect supercell, with a search for lower electronic states, in our DFT code (576 atoms): 52 s on one H100.", "HSE06 single point of the defect in the perfect supercell, with a search for lower electronic states, in our DFT code (576 atoms): 88 s on one H200.", "HSE06 single point of the host alone in the perfect supercell, with a search for lower electronic states, in our DFT code (576 atoms): 79 s on one H200.", "dielectric-dependent r²SCAN hybrid single point of the defect in the perfect supercell, with a search for lower electronic states, in our DFT code (576 atoms): 120 s on one H200.", "dielectric-dependent r²SCAN hybrid single point of the host alone in the perfect supercell, with a search for lower electronic states, in our DFT code (576 atoms): 112 s on one H200."]}